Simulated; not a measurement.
{"material": "amorphous SiO₂/largely crystalline HfO₂ with an oxide layer of 75% Po and 25% Dy", "family": "dipole layers between amorphous silica and largely crystalline hafnia", "design": {"dopant": "Dy", "codopant": "Po", "share": 75}, "added_cations_1e14_per_cm2": {"Dy": 1.81, "Po": 5.44}, "method": "Learned potentials made this structure. NEP89 quenched the two films, and PET-MAD relaxed them, and then, with every mass set to 25 u, melted the middle of the stack at 5000 K, held it at 3200 K for 4.5 ps, cooled it to 1400 K in 9 ps and then to 100 K, and relaxed it. r²SCAN in our DFT code at 500 eV (PAW, Γ point, dipole correction) then relaxed it for up to 12 steps, towards 0.12 eV/Å. Atoms tagged 0 stayed where the potentials put them, and those tagged 2 moved as one body. The undoped stacks' and crystalline oxides' values were calculated beforehand in our DFT code, with the same PAW files. A threshold shift is the vacuum step of a blank, which is the same stack with a layer of HfO₂, less this stack's. The learned potential is poor for open 4f shells, so it melted Y in place of Dy, and only the DFT relaxation tells the two apart. There Dy is trivalent, with its 4f electrons held in the core, so their levels are left out of the gap.", "check_against_measurements": "This method missed its check: for six elements, differences between mean shifts were 0.32 V off, where 0.25 was allowed and predicting no change gives 0.44. That supports a large change's direction, and not its size. The other quantities are unchecked. Measured with Dy alone, in other stacks: about −0.25 V from a 1 nm cap, of which an unknown share reached the interface (Van Elshocht et al., Journal of Vacuum Science and Technology B 27, 209, 2009). No measured shift was compared for Po.", "limits": "There is no silicon channel, gate metal or fixed charge, and the layer was put at the interface by hand. The potentials have no explicit long-range electrostatics. PET-MAD's energies favour large dipoles more than r²SCAN's do, so it probably exaggerates differences between layers. The slab's free faces can set its gap. The melt's height is fixed by an assumed volume for each oxide, which the added thickness mostly repeats.", "note": "This is one small glass. Its step scatters from glass to glass by 0.6 to 1.2 V, depending on the layer, so only the mean of many is a prediction. A state's shares are as our DFT code divides it among the atoms, and another division would give other shares.", "caution": "Some of these results are doubtful; see the notes after them.", "zero_of_the_shifts": "The blank only adds HfO₂ to HfO₂, which should shift nothing, yet its vacuum step lies 0.26 ± 0.05 V from that of the stack with no layer, for an unknown cause. So the zero of these shifts is unsure by about that much, and those from the blank were mostly more negative than the measured ones.", "threshold_shift_of_all_cells_V": {"mean": -0.756, "standard_error": 0.068, "cells": 127, "mean_from_the_stack_with_no_layer": -0.495}, "r2SCAN": {"vacuum_step_hafnia_less_silica_eV": -0.033, "slab_gap_eV": 2.239, "highest_filled_state_shares": {"Si": 0.0, "O": 0.95, "Hf": 0.05, "Po": 0.0, "Dy": 0.0}, "lowest_empty_state_shares": {"Si": 0.02, "O": 0.47, "Hf": 0.03, "Po": 0.48, "Dy": 0.0}, "threshold_shift_V": -2.369, "largest_force_left_eV_per_angstrom": 0.388, "dopants": {"Dy": {"effective_coordination_number": 6.39, "oxygen_bond_angstrom": 2.323, "share_of_its_oxygens_on_Si": 0.14, "share_of_its_oxygens_on_Hf": 0.86}, "Po": {"effective_coordination_number": 3.56, "oxygen_bond_angstrom": 2.063, "share_of_its_oxygens_on_Si": 0.2, "share_of_its_oxygens_on_Hf": 0.75}}, "Si_O_Si_bridges": 41, "oxygens_on_one_Si": 14, "O_O_bonds": 0}, "structure_from_the_learned_potentials": {"cell_angstrom": [10.5, 10.5, 30.0], "elements": "Si O O O O O Si Si Si O O Si O O O O Si O Si O O Si Si O O O Si O O Si O O Si Si O Si O Si O O Si Si Si O O O O O Si O O O O O O O O O Si O O O Si O Si O Si O O O Si O Hf Hf Hf O O O O O O O O O O O O Hf Hf Hf O O Hf Hf Hf O Hf Hf O Hf Hf O O O O O Hf O O O Hf Hf O Hf O O O Hf O Hf O O O O O O O O Hf O O O O O O Hf Hf Hf O Hf O O O O Po O Po O O O O O O Po O Dy O Po Po O O Dy Po O O O O", "tags": "11100010111010010101100000010100011110001100100101010010101101101001010122221122211221111112112221212121112211112111221221111222221221212221112211111111111111111111111", "positions_angstrom": [[10.086, 5.67, 11.293], [9.26, 5.087, 10.026], [3.968, 0.009, 9.903], [1.648, 9.165, 5.859], [3.771, 7.743, 5.481], [7.476, 1.032, 6.122], [1.28, 9.487, 17.18], [8.667, 5.42, 8.535], [4.824, 2.35, 15.988], [10.334, 9.503, 12.585], [6.038, 3.785, 11.299], [5.131, 8.196, 6.268], [6.482, 9.059, 15.382], [7.151, 5.95, 8.415], [3.136, 3.356, 7.425], [6.162, 6.487, 11.17], [9.757, 3.975, 6.513], [3.831, 5.063, 11.526], [4.71, 3.02, 7.397], [5.641, 5.372, 13.498], [2.149, 4.423, 9.477], [0.182, 9.459, 6.475], [2.316, 7.725, 6.178], [6.136, 0.165, 8.145], [9.752, 8.157, 6.138], [8.655, 4.036, 7.702], [6.038, 0.501, 6.585], [10.135, 0.391, 10.35], [9.465, 2.635, 5.708], [2.6, 5.524, 10.594], [4.958, 1.707, 6.459], [1.26, 6.576, 5.758], [10.224, 6.617, 6.323], [3.409, 0.635, 11.344], [4.614, 1.318, 14.788], [5.296, 2.553, 10.522], [0.678, 4.804, 14.776], [5.891, 5.716, 7.427], [1.317, 1.88, 8.726], [0.708, 3.971, 7.23], [5.611, 10.409, 9.671], [5.414, 5.22, 11.936], [0.189, 0.71, 8.885], [9.818, 6.382, 7.894], [6.055, 9.0, 10.34], [0.458, 9.828, 8.051], [9.933, 0.17, 5.759], [6.213, 1.181, 10.574], [9.016, 1.282, 6.476], [7.974, 1.661, 18.767], [6.062, 6.858, 6.252], [10.056, 1.597, 12.716], [9.345, 1.273, 8.096], [4.539, 5.926, 8.318], [7.112, 0.721, 13.429], [2.402, 7.455, 7.788], [9.337, 4.88, 12.55], [9.585, 5.311, 5.585], [0.224, 0.401, 11.847], [3.131, 7.018, 10.08], [4.741, 8.423, 7.839], [2.867, 6.502, 14.366], [9.361, 8.192, 12.502], [5.104, 2.772, 8.941], [6.362, 8.047, 11.637], [5.697, 9.625, 5.762], [1.774, 3.389, 8.295], [1.202, 5.556, 11.441], [5.662, 4.224, 6.827], [1.807, 0.571, 11.621], [3.788, 7.325, 8.595], [5.508, 8.259, 12.982], [4.374, 4.502, 24.079], [7.874, 9.755, 24.097], [6.124, 1.838, 22.982], [7.874, 0.723, 22.705], [6.181, 7.301, 20.963], [7.235, 9.515, 18.308], [6.126, 8.46, 24.466], [4.375, 3.249, 22.494], [7.878, 8.504, 22.512], [2.344, 0.183, 17.215], [1.724, 8.261, 18.2], [6.122, 5.65, 24.512], [6.121, 0.404, 24.518], [3.936, 8.944, 15.021], [3.446, 3.189, 16.193], [2.517, 4.915, 15.784], [4.618, 8.469, 20.416], [7.866, 3.259, 20.184], [9.416, 4.569, 19.96], [4.374, 0.722, 22.697], [2.737, 6.457, 18.596], [4.442, 3.439, 20.433], [4.374, 9.756, 24.094], [0.874, 0.723, 22.698], [0.874, 4.504, 24.084], [9.972, 0.794, 19.323], [4.376, 8.502, 22.51], [5.419, 10.198, 14.041], [7.873, 4.502, 24.082], [0.857, 6.19, 19.608], [2.624, 0.406, 24.515], [1.281, 10.316, 19.901], [6.33, 9.748, 20.535], [7.776, 4.028, 17.951], [2.626, 7.092, 22.991], [9.621, 3.21, 24.458], [2.666, 7.623, 20.685], [4.371, 2.186, 18.906], [5.952, 0.667, 19.152], [0.637, 8.347, 20.25], [9.627, 8.463, 24.468], [7.887, 8.359, 20.256], [9.523, 7.281, 21.001], [9.535, 7.417, 13.92], [7.875, 5.978, 22.699], [9.623, 1.841, 22.986], [6.036, 3.426, 15.777], [9.626, 7.093, 22.992], [2.626, 5.651, 24.512], [3.892, 6.064, 16.706], [9.565, 2.122, 20.851], [3.122, 4.778, 19.77], [2.685, 2.218, 20.873], [2.625, 3.211, 24.45], [0.87, 3.25, 22.5], [9.625, 0.406, 24.519], [2.624, 1.839, 22.98], [7.874, 3.25, 22.497], [7.635, 6.578, 18.966], [9.624, 5.651, 24.512], [0.876, 5.975, 22.698], [4.653, 7.201, 18.845], [0.874, 8.501, 22.51], [7.546, 2.428, 16.677], [0.874, 9.757, 24.093], [6.125, 7.093, 22.99], [6.123, 3.208, 24.451], [2.621, 1.068, 19.004], [6.167, 1.964, 20.786], [6.945, 6.45, 16.322], [4.376, 5.975, 22.694], [2.624, 8.463, 24.464], [8.215, 9.227, 16.562], [5.775, 1.419, 17.084], [9.634, 5.949, 18.394], [1.086, 8.745, 15.707], [8.549, 3.152, 14.749], [9.612, 7.973, 18.659], [6.18, 4.43, 20.113], [3.883, 2.202, 11.255], [4.056, 10.33, 12.544], [9.309, 5.354, 14.577], [8.292, 0.683, 16.076], [5.288, 6.996, 14.953], [7.856, 8.531, 12.095], [6.125, 5.577, 18.002], [8.123, 2.33, 12.898], [1.519, 5.286, 17.37], [9.888, 7.264, 11.297], [1.025, 3.824, 20.346], [2.267, 8.406, 14.08], [9.389, 9.766, 20.436], [0.897, 2.226, 18.809], [4.152, 10.161, 19.354], [10.316, 10.159, 17.543]]}, "structure_after_r2SCAN": {"cell_angstrom": [10.5, 10.5, 30.0], "elements": "Si O O O O O Si Si Si O O Si O O O O Si O Si O O Si Si O O O Si O O Si O O Si Si O Si O Si O O Si Si Si O O O O O Si O O O O O O O O O Si O O O Si O Si O Si O O O Si O Hf Hf Hf O O O O O O O O O O O O Hf Hf Hf O O Hf Hf Hf O Hf Hf O Hf Hf O O O O O Hf O O O Hf Hf O Hf O O O Hf O Hf O O O O O O O O Hf O O O O O O Hf Hf Hf O Hf O O O O Po O Po O O O O O O Po O Dy O Po Po O O Dy Po O O O O", "tags": "11100010111010010101100000010100011110001100100101010010101101101001010122221122211221111112112221212121112211112111221221111222221221212221112211111111111111111111111", "positions_angstrom": [[10.146, 5.73, 11.274], [9.274, 5.135, 10.031], [4.066, -0.005, 9.988], [1.648, 9.165, 5.859], [3.771, 7.743, 5.481], [7.476, 1.032, 6.122], [1.642, 9.714, 17.052], [8.667, 5.42, 8.535], [5.169, 2.525, 15.886], [10.409, 9.583, 12.593], [6.109, 3.843, 11.249], [5.131, 8.196, 6.268], [6.822, 9.201, 15.284], [7.151, 5.95, 8.415], [3.136, 3.356, 7.425], [6.206, 6.543, 11.116], [9.757, 3.975, 6.513], [3.898, 5.081, 11.481], [4.71, 3.02, 7.397], [5.737, 5.446, 13.445], [2.168, 4.428, 9.468], [0.182, 9.459, 6.475], [2.316, 7.725, 6.178], [6.136, 0.165, 8.145], [9.752, 8.157, 6.138], [8.655, 4.036, 7.702], [6.038, 0.501, 6.585], [10.176, 0.405, 10.358], [9.465, 2.635, 5.708], [2.639, 5.53, 10.586], [4.958, 1.707, 6.459], [1.26, 6.576, 5.758], [10.224, 6.617, 6.323], [3.497, 0.67, 11.399], [4.97, 1.506, 14.664], [5.361, 2.593, 10.517], [0.951, 4.945, 14.699], [5.891, 5.716, 7.427], [1.317, 1.88, 8.726], [0.708, 3.971, 7.23], [5.695, 10.444, 9.693], [5.48, 5.272, 11.894], [0.189, 0.71, 8.885], [9.818, 6.382, 7.894], [6.232, 9.053, 10.311], [0.458, 9.828, 8.051], [9.933, 0.17, 5.759], [6.292, 1.234, 10.556], [9.016, 1.282, 6.476], [8.363, 1.858, 18.64], [6.062, 6.858, 6.252], [10.189, 1.716, 12.645], [9.345, 1.273, 8.096], [4.539, 5.926, 8.318], [7.38, 0.794, 13.301], [2.402, 7.455, 7.788], [9.425, 4.994, 12.565], [9.585, 5.311, 5.585], [0.308, 0.456, 11.838], [3.145, 7.039, 10.08], [4.741, 8.423, 7.839], [3.133, 6.688, 14.294], [9.506, 8.23, 12.495], [5.104, 2.772, 8.941], [6.476, 8.082, 11.606], [5.697, 9.625, 5.762], [1.774, 3.389, 8.295], [1.252, 5.548, 11.429], [5.662, 4.224, 6.827], [1.89, 0.584, 11.596], [3.788, 7.325, 8.595], [5.6, 8.369, 12.916], [4.779, 4.722, 23.942], [8.279, 9.974, 23.96], [6.528, 2.057, 22.846], [8.279, 0.942, 22.568], [6.581, 7.507, 20.81], [7.614, 9.718, 18.16], [6.53, 8.68, 24.33], [4.78, 3.468, 22.357], [8.282, 8.723, 22.375], [2.72, 0.403, 17.083], [2.109, 8.471, 18.037], [6.526, 5.869, 24.375], [6.525, 0.623, 24.382], [4.246, 9.088, 15.056], [3.781, 3.343, 16.093], [2.837, 5.075, 15.67], [5.014, 8.674, 20.282], [8.261, 3.467, 20.083], [9.793, 4.797, 19.838], [4.779, 0.941, 22.56], [3.135, 6.665, 18.463], [4.836, 3.651, 20.303], [4.778, 9.976, 23.957], [1.278, 0.942, 22.561], [1.278, 4.723, 23.948], [10.372, 1.01, 19.202], [4.781, 8.721, 22.374], [5.691, 10.312, 14.022], [8.277, 4.721, 23.946], [1.269, 6.404, 19.5], [3.028, 0.626, 24.378], [1.673, 10.528, 19.748], [6.719, 9.961, 20.412], [8.163, 4.238, 17.792], [3.03, 7.311, 22.855], [10.025, 3.43, 24.321], [3.072, 7.841, 20.535], [4.773, 2.41, 18.763], [6.333, 0.862, 19.045], [1.044, 8.565, 20.13], [10.032, 8.682, 24.331], [8.286, 8.571, 20.134], [9.917, 7.482, 20.848], [9.75, 7.474, 13.907], [8.279, 6.197, 22.562], [10.028, 2.06, 22.85], [6.388, 3.586, 15.671], [10.03, 7.313, 22.856], [3.03, 5.87, 24.375], [4.276, 6.165, 16.592], [9.976, 2.356, 20.706], [3.52, 4.981, 19.612], [3.088, 2.436, 20.725], [3.03, 3.43, 24.313], [1.274, 3.469, 22.364], [10.03, 0.625, 24.382], [3.029, 2.059, 22.844], [8.278, 3.47, 22.36], [8.026, 6.832, 18.786], [10.028, 5.87, 24.376], [1.28, 6.194, 22.561], [5.047, 7.428, 18.677], [1.279, 8.72, 22.374], [7.894, 2.597, 16.597], [1.278, 9.976, 23.956], [6.529, 7.312, 22.854], [6.527, 3.428, 24.315], [3.021, 1.29, 18.869], [6.56, 2.188, 20.651], [7.317, 6.563, 16.139], [4.78, 6.195, 22.557], [3.029, 8.682, 24.328], [8.583, 9.45, 16.437], [6.124, 1.562, 16.954], [10.053, 6.183, 18.306], [1.406, 9.02, 15.554], [8.874, 3.26, 14.708], [10.026, 8.193, 18.518], [6.58, 4.647, 19.954], [3.97, 2.23, 11.282], [4.107, 10.413, 12.652], [9.573, 5.456, 14.583], [8.63, 0.864, 15.898], [5.574, 7.114, 14.915], [7.972, 8.477, 12.12], [6.544, 5.786, 17.915], [8.327, 2.46, 12.898], [1.851, 5.528, 17.238], [10.029, 7.336, 11.255], [1.411, 4.04, 20.227], [2.633, 8.617, 14.014], [9.789, 9.988, 20.307], [1.3, 2.449, 18.68], [4.535, 10.374, 19.235], [10.675, 10.392, 17.406]]}, "notes_on_the_results": {"known_limit": "Where our DFT code holds a lanthanide's 4f shell in the core, it uses pslibrary's PAW files with an added f projector. That projector was set by agreement with VASP, so a repeat in VASP isn't wholly independent. "}, "run_times": ["melt and quench of 2 cells with the learned potential PET-MAD, 64 runs (167 atoms): 2,096 to 4,806 s each on 4 vCPUs (AMD EPYC, Intel Xeon).", "r²SCAN relaxation in our DFT code, 128 runs (167 atoms): 538 to 2,374 s each on 16 vCPUs (AMD EPYC, Intel Xeon).", "HSE06 single point in our DFT code, 4 runs (167 atoms): 766 to 1,958 s each on 16 vCPUs (AMD EPYC, Intel Xeon)."]}